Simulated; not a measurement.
{"formula": "CuV6O15", "space_group": "P-1", "property": "magnetic ground state among collinear orders", "method": {"name": "r²SCAN+U (U = 1 eV on V)", "program": "dft", "known_error": "On oxides and halides with a U in our tests, it told rightly whether a magnet has a net moment or is an antiferromagnet in 158 of 184, missed measured ordered moments by 0.3 μB on average, and gave an order to 10 of 11 that really have none. Its competing phases and elements may have used any of our builds. Put on one zero, their energies agreed within 0.13 meV per atom in nine of ten, but about one magnetic run in fifty ended in another state."}, "notes": ["The moments are spins alone, and a site's is that within a sphere whose radius is about 0.4 of its atom's shortest bond.", "A label such as V1 counts that element's sites, in the structure's order.", "The polarisation is averaged over about 0.1 eV, and is negative since it favours the spin of the negative moments.", "r²SCAN binds monovalent Cu in oxides too weakly against divalent Cu and the metal, by about 0.1 eV for each Cu atom in our test against measurement. So it makes Cu₂O unstable against CuO and Cu, though the real one is stable."], "caution": "Some of these results are doubtful; see the notes after them.", "values": {"magnetic_order": "ferrimagnetic", "kind_of_order_is_decided_in_this_method": false, "net_moment_μB_per_formula_unit": 0.0, "site_moments_μB": {"Cu": [0.3, 0.27], "V1": [-0.11, -0.16], "V2": [0.01, -0.06], "V3": [0.08, -0.08], "V4": [0.6, -0.6], "V5": [0.1, -0.14], "V6": [-0.16, -0.27], "O1": 0.05, "O2": 0.07, "O7": [0.04, 0.01], "O10": [0.11, -0.06], "O11": [0.03, 0.0], "O12": 0.03, "O13": [0.06, -0.06], "O16": 0.06}, "spin_polarisation_at_fermi_level_percent": -99, "whole_band_gap_of_the_insulating_spin_eV": 0.7, "list_of_orders": [{"order": "parallel spins", "energy_meV_per_magnetic_atom": -7.6}, {"order": "spins opposed in none of the V4–V6 pairs at 3.09 Å, none of the V4–V4 pairs at 3.19 Å, half of the Cu–V4 pairs at 3.39 Å, all of the Cu–V6 pairs at 3.43 Å and none of the Cu–Cu pairs at 5.35 Å (0.2 to 0.6 μB on only 3/4 of the V)", "energy_meV_per_magnetic_atom": -3.8}, {"order": "spins opposed in none of the V4–V6 pairs at 3.09 Å, all of the V4–V4 pairs at 3.19 Å, half of the Cu–V4 pairs at 3.39 Å, all of the Cu–V6 pairs at 3.43 Å and none of the Cu–Cu pairs at 5.35 Å (0.2 to 0.6 μB on only 3/4 of the V)", "energy_meV_per_magnetic_atom": -3.3}, {"order": "parallel spins (0.1 μB on Cu and 0.6 μB on only half of the V)", "energy_meV_per_magnetic_atom": 0}]}, "structure": {"cell": {"a": 7.234, "b": 7.707, "c": 10.044, "alpha": 74.52, "beta": 90.55, "gamma": 76.72}, "sites": [["Cu", "2i", 0.3081, 0.0317, 0.6315], ["V", "2i", 0.056, 0.777, 0.1223], ["V", "2i", 0.1446, 0.4322, 0.4052], ["V", "2i", 0.1688, 0.326, 0.0957], ["V", "2i", 0.3324, 0.6649, 0.9126], ["V", "2i", 0.3603, 0.5867, 0.5923], ["V", "2i", 0.4406, 0.223, 0.8765], ["O", "1a", 0, 0, 0], ["O", "1d", 0.5, 0, 0], ["O", "2i", 0.0367, 0.8053, 0.2736], ["O", "2i", 0.0845, 0.6329, 0.95], ["O", "2i", 0.1183, 0.532, 0.5669], ["O", "2i", 0.1292, 0.4814, 0.2221], ["O", "2i", 0.1842, 0.2616, 0.917], ["O", "2i", 0.2196, 0.2096, 0.4623], ["O", "2i", 0.2289, 0.1307, 0.2045], ["O", "2i", 0.2925, 0.8666, 0.7995], ["O", "2i", 0.3279, 0.8086, 0.549], ["O", "2i", 0.318, 0.7357, 0.0901], ["O", "2i", 0.3684, 0.5205, 0.7735], ["O", "2i", 0.3752, 0.5018, 0.4214], ["O", "2i", 0.3981, 0.3826, 0.0408], ["O", "2i", 0.4277, 0.1863, 0.7246]], "relaxed_in": "r²SCAN+U (U = 1 eV on V)", "starting_structure": "a calculated one from the Materials Project"}, "ground_state": {"method": "r²SCAN+U", "program": "dft", "energy_above_hull_meV_per_atom": 18}, "notes_on_the_results": {"notes": ["By their coarse meshes of k-points, the list's energies can be several meV off.", "The crystal's relaxation moved far from the starting structure.", "The magnetic order is undecided, since the lowest states are too close to rank with confidence. One of them has a net moment of 0.5 μB per formula unit, and the values are for another. Spins are opposed in all of the V4–V4 pairs at 3.18 Å and in none of the Cu–V4 pairs at 3.39 Å. The pairs that O bridges at over 140° are Cu–O–V at 3.39 Å (156°), half opposed; and V–O–V at 3.57 to 3.64 Å (146 to 180°), all parallel.", "This is the lowest state found from 18 collinear starts. The list's distances and energies, per magnetic atom, are from rougher runs with fewer k-points, on the structure relaxed from parallel spins. The order that ends lowest has half of V4–V6 at 3.09 Å, all of V4–V4 at 3.19 Å, half of Cu–V4 at 3.39 Å, all of Cu–V6 at 3.43 Å and none of Cu–Cu at 5.35 Å opposed. With the two compared states relaxed and with the full k-points, this state lies 9.3 meV per magnetic atom below the state that is the list's zero. The list leaves out further states, from −1.9 up. The atoms that count as magnetic here are half of the Cu and 1/6 of the V.", "In its magnetic order, a distortion shifts atoms by up to 0.04 Å, which is averaged out in the structure that is given.", "The electrons with a U may settle in several states, and this is the lowest that a search found in this cell.", "It is a half-metal, with its gap in the spin of the positive moments.", "The crystal comes out as a metal with its U, which suits insulators: a U favours moments, and an order of charges or orbitals that would open a gap can be missed."]}}